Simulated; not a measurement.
{"formula": "Hf6RuSb2", "space_group": "P-62m", "property": "Mössbauer parameters", "of": {"nucleus": "121Sb"}, "method": {"name": "r²SCAN", "program": "dft", "known_error": "In our tests its isomer shifts missed 16 measured ones by 0.5 mm/s on average, and its quadrupole couplings missed 83 measured ones of various elements, three of them Sb's, by 10% in the median."}, "notes": ["The parameters are for atoms at rest. Velocities are for the γ ray of 37.13 keV. The coupling is eQVzz, for the ground level's tabulated quadrupole moment Q of −543 mb (Stone, IAEA, INDC(NDS)-0833, 2021).", "The isomer shift is against InSb, from the density at the nucleus by a straight line that is fitted to the measured shifts of 16 sites. In our tests that line put InSb itself at +0.47 mm/s, and not at zero. How well it ranks similar crystals hasn't been tested.", "Spin–orbit coupling is left out, which can move the gradients at and beside Hf and Sb. In our tests it moved some heavy elements' by next to nothing, and Bi's in Bi₂Se₃ by over half."], "values": {"sites": {"Sb": {"isomer_shift_mm_per_s": 2.33, "quadrupole_coupling_mm_per_s": 1.19, "Vzz_1e21_V_per_m2": -2.72, "asymmetry": 0, "Vzz_axis": "along c"}}}, "structure": {"cell": {"a": 7.797, "c": 3.585}, "sites": [["Hf", "3f", 0.3993, 0, 0], ["Hf", "3g", 0.7515, 0, 0.5], ["Ru", "1a", 0, 0, 0], ["Sb", "2d", "1/3", "2/3", 0.5]], "relaxed_in": "r²SCAN", "starting_structure": "a calculated one, made by putting other elements into a structure from the Materials Project or the Crystallography Open Database and relaxing it with the learned potential PET-OMat"}, "ground_state": {"method": "r²SCAN", "program": "dft", "energy_above_hull_meV_per_atom": 15, "magnetic_order": "none"}, "notes_on_the_results": {"notes": ["By Löwdin's projections, Sb's valence shell holds 1.42 s and 3.69 p electrons, of which the p orbital along the axis of Vzz holds 1.22 electrons, and the two across it 1.23 each on average. These counts move charge from anions to cations, so they compare only between sites with like neighbours, and to about 0.03 electron. In our tests an imbalance of under 0.2 electron followed the gradient poorly. In a few test crystals an s electron was worth about −19 mm/s of shift, and a p electron +1."]}, "run_times": {"this_property": ["r²SCAN single point with electric field gradients (9 atoms, 2,783 k-points): 34 s on 16 vCPUs (AMD EPYC).", "r²SCAN single point with electric field gradients (9 atoms, 1,152 k-points): 43 s on 4 vCPUs (AMD EPYC).", "r²SCAN single point (9 atoms, 686 k-points): 51 s on 4 vCPUs (AMD EPYC).", "Together these used 15 vCPU-minutes."]}}